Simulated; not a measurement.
{"property": "XPS core-level shifts at a defect", "host": "β-Ga₂O₃", "formula": "Ga2O3", "space_group": "C2/m", "defect": "Au on a site of Ga", "symbol": "Au_Ga(0)", "charge": 0, "series": ["Core-level shifts of Au in β-Ga₂O₃", "Core-level shifts of the host's atoms around a guest on a site of Ga in β-Ga₂O₃"], "method": "Every value is calculated by DFT, and not measured, in the plane-wave PAW program VASP 6.6.1. The cell has 170 sites, on a lattice from r²SCAN in our DFT code, with one mean-value k-point, a cutoff of 410 eV, a finer grid for the density than usual and the PAW files Au, Ga_d_GW and O. The start is the lowest state of this charge in an earlier search of many sites, shapes and spins, in r²SCAN and HSE06. Its relaxation is in the meta-GGA r²SCAN, as a closed shell. That state's bonds, charges and core levels are used to choose at most three atoms, within 5.5 Å of the defect. On that structure, r²SCAN, the screened hybrid HSE06 and the GGA PBEsol give each one's binding energy as the difference of two total energies (ΔSCF), without and with a whole core hole. Its electron leaves the cell, the valence electrons relax, and the atoms and the other core electrons are held. The hole has no spin, and there is no spin–orbit coupling. Such an energy holds a constant of the PAW file, so only its shift is given, from a reference in the same supercell. Our own code aligns each cell with the perfect one by its far atoms' core levels, and takes out the potential of a charged defect's images, as Kumagai and Oba's point charges (Phys. Rev. B 89, 195205) in the crystal's calculated static permittivity. Bader charges are from critic2, with the smooth valence density summed in the whole density's basins, so they can differ from all-electron ones. The warm-ups start from neutral atoms' density, which in a charged cell draws a harmless warning from VASP's mixer (BRMIX).", "definitions": "A positive shift is to a higher binding energy. It's that between two peaks of one sample, with one Fermi level, in the limit of few defects. A defect that moves the Fermi level also moves all the peaks together, which isn't counted. A charged defect's own potential is counted, with no screening by free carriers or by a nearby defect of the other sign. The initial-state part is from the Kohn–Sham core level in the ground state, and the screening part is the rest, which is negative where the electrons screen the hole better than at the reference. The final state is the one that an SCF with a closed shell reached, and there are no satellites, widths or intensities. Few atoms lie beside a dilute defect, so a shift doesn't show that its peak could be seen. A small v is a vacancy.", "lab_check": "This method missed its lab check, whose mark was a mean miss of 25%. On 36 shifts of a host's atom with one or two known bonds changed, r²SCAN's mean miss was 0.63 eV, or 56% of the measured shifts' mean size (59% in HSE06 and 52% in PBEsol). Of the 34 that were measured at 0.3 eV or more, it gave 33 the right sign and 1 almost no shift, but it gave the smaller shift of Si–H in silicon the wrong sign. All are lines of O, C, Si, Ge or As, so no metal's line was checked, and none was measured at a lone defect in a bulk crystal. They are of the same bond at a surface, at an interface or in a film, where its strain, screening and charge differ. Our shift was too large in 13 of the 14 where our defect was charged (mostly O–H), and too small in 15 of the 22 where it was neutral. On 6 shifts between two forms of a guest, mostly in heavily doped or implanted samples, r²SCAN's mean miss was 2.55 eV (89%), with every sign right. Most of that miss is from two shifts in SiO₂ between forms of opposite charge, which it made about 2.5 times too large.", "known_error": "In our tests in r²SCAN, a cell about twice as large moved 35 shifts at 16 charged defects by a mean 0.02 eV (1.5% of their mean size) and at most 0.08, and 12 shifts at 6 neutral ones by a mean 0.04 eV (6%) and at most 0.15, at a deep defect in silicon. A cutoff of 600 eV with harder PAW files for the light elements moved 20 shifts by a mean 0.01 eV (0.7%). Like atoms' core levels in the perfect cells differ by up to 0.04 eV, and mostly by under 0.01, so a shift of under 0.1 eV means little. Searching 47 defects again, with three times the random moves, found a state that was over 0.1 eV lower at 5 of their 154 stable charges (3%), all in oxides.", "notes": ["Au's PAW file holds its 5s and 5p shells frozen. It wasn't tested, but in our tests on gas molecules such files made W's and Pt's 4f shifts 31 and 4% larger than all-electron ΔSCF's in PySCF."], "lines": [{"line": "Au 4f", "atom": "Au1", "which": "the defect's own Au", "neighbours_in_r²SCAN": "6 O at 2.00 to 2.49 Å", "Bader_charge_in_r²SCAN_e": 1.21, "against": "the line of Au_Ga(-2) in the same crystal", "note": "With the hole the lowest empty level lies only 0.04 eV in r²SCAN and 0.03 eV in PBEsol above the highest filled one, at this k-point. So some charge may have fallen towards that hole, or another final state may lie close by, and this shift is less sure.", "shift_eV": {"r²SCAN": 2.92, "HSE06": 3.41, "PBEsol": 2.69}, "agreement_between_methods": "The three methods agree on the sign. They span 0.72 eV, or 24% of their mean size.", "parts_in_r²SCAN_eV": {"initial_state": 3.22, "screening": -0.3}, "alignment_and_images_included_in_r²SCAN_eV": 0.6, "reference_sites_in_r²SCAN": [{"neighbours": "4 O at 2.04 to 2.56 Å and 1 Ga at 2.64 Å", "Bader_charge_e": 0.41}]}, {"line": "O 1s", "atom": "O3", "which": "the O whose bonds the defect changes most, or one of several such, which is on or near a site of its own, 2.0 Å from the nearest part of the defect", "neighbours_in_r²SCAN": "2 Ga at 1.86 to 1.98 Å and 1 Au at 2.02 Å", "Bader_charge_in_r²SCAN_e": -1.11, "against": "the line of O on the same kind of site in the perfect crystal", "shift_eV": {"r²SCAN": 0.24, "HSE06": 0.3, "PBEsol": 0.24}, "shift_from_the_mean_line_of_all_its_sites_eV": {"r²SCAN": 0.02, "HSE06": 0.07, "PBEsol": 0.02}, "agreement_between_methods": "The three methods agree on the sign. They span 0.06 eV, or 23% of their mean size.", "parts_in_r²SCAN_eV": {"initial_state": 0.82, "screening": -0.58}, "alignment_and_images_included_in_r²SCAN_eV": 0.06, "reference_sites_in_r²SCAN": [{"share": 0.33, "neighbours": "4 Ga at 1.87 to 2.08 Å", "Bader_charge_e": -1.31, "shift_from_the_mean_eV": 0.1}, {"share": 0.33, "neighbours": "3 Ga at 1.84 to 1.94 Å", "Bader_charge_e": -1.3, "shift_from_the_mean_eV": 0.12}, {"is_this_atom's": true, "share": 0.33, "neighbours": "3 Ga at 1.84 to 1.94 Å", "Bader_charge_e": -1.3, "shift_from_the_mean_eV": -0.22}]}, {"line": "O 1s", "atom": "O6", "which": "of the O at and around the defect, the one with the largest initial-state shift, which is on or near a site of its own, 2.5 Å from the nearest part of the defect", "neighbours_in_r²SCAN": "2 Ga at 1.79 to 1.86 Å", "Bader_charge_in_r²SCAN_e": -1.27, "against": "the line of O on the same kind of site in the perfect crystal", "shift_eV": {"r²SCAN": -1.15, "HSE06": -1.14, "PBEsol": -1.08}, "shift_from_the_mean_line_of_all_its_sites_eV": {"r²SCAN": -1.37, "HSE06": -1.37, "PBEsol": -1.3}, "agreement_between_methods": "The three methods agree on the sign. They span 0.07 eV, or 6% of their mean size.", "parts_in_r²SCAN_eV": {"initial_state": -0.96, "screening": -0.19}, "alignment_and_images_included_in_r²SCAN_eV": 0.06, "reference_sites_in_r²SCAN": [{"share": 0.33, "neighbours": "4 Ga at 1.87 to 2.08 Å", "Bader_charge_e": -1.31, "shift_from_the_mean_eV": 0.1}, {"share": 0.33, "neighbours": "3 Ga at 1.84 to 1.94 Å", "Bader_charge_e": -1.3, "shift_from_the_mean_eV": 0.12}, {"is_this_atom's": true, "share": 0.33, "neighbours": "3 Ga at 1.84 to 1.94 Å", "Bader_charge_e": -1.3, "shift_from_the_mean_eV": -0.22}]}], "structure_in_r²SCAN": {"shape": "One Au lies on a 6-fold site of Ga, with 6 O at 2.00 to 2.49 Å. The site of Ga that holds Au is of kind 2 of 2, which has 6 O at 1.94 to 2.07 Å in the perfect crystal.", "largest_force_eV_per_Å": 0.03, "triplet_above_the_closed_shell_at_this_structure_and_k_point_eV": 1.22, "nearest_and_most_shifted_atoms": {"columns": "atom, x, y and z (Å from the defect's middle), Bader charge (e), and initial-state shift (eV; Au 4f, Ga 2p and O 1s) from its own site in the perfect crystal, or for one of the defect's own atoms from its reference", "rows": ["Au1 0.000 0.000 0.000 +1.21 +3.22", "O2 -1.945 -0.002 -0.448 -1.15 +0.71", "O3 0.354 -1.610 -1.163 -1.11 +0.82", "O4 1.911 -0.035 0.650 -1.13 +0.87", "O5 -0.136 1.562 1.335 -1.15 +0.84", "O6 0.659 1.910 -1.398 -1.27 -0.96", "O7 -0.103 -1.907 1.603 -1.29 -0.67", "Ga8 1.766 1.526 2.071 +1.99 +0.23", "Ga9 0.012 -3.122 0.068 +2.00 -0.10", "Ga10 0.070 3.124 -0.117 +1.99 -0.17", "Ga11 1.732 -1.619 2.137 +2.00 -0.01", "Ga12 3.250 -0.023 -0.690 +1.91 +0.14", "Ga13 -0.092 -1.507 -2.969 +1.91 +0.20", "O14 -2.431 -0.049 2.327 -1.29 +0.20", "Ga15 -2.901 1.561 -0.691 +1.91 +0.15", "Ga16 -2.902 -1.572 -0.667 +1.91 +0.15", "Ga17 -1.486 1.487 2.675 +1.91 +0.24", "Ga18 -0.060 1.588 -3.009 +1.90 -0.27"]}, "references": {"Au_Ga(-2)": "One Au lies between the sites, with 4 O at 2.04 to 2.56 Å and 1 Ga at 2.64 Å. A 6-fold site of Ga is empty, 1.06 Å from the Au. The empty site of Ga is of kind 2 of 2, which has 6 O at 1.94 to 2.07 Å in the perfect crystal."}, "primitive_cell_Å": ["0.0000 3.0398 0.0000", "-1.3888 0.0000 5.6410", "6.1283 -1.5199 0.0022"], "supercell_matrix": [[-2, -2, -1], [-4, 1, 0], [1, -1, -2]], "nearest_image_Å": 12.6}, "run_times": ["r²SCAN relaxation in VASP, with core levels and a triplet's single point, 2 runs (170 atoms): 1,163 to 2,233 s each on 16 vCPUs (AMD EPYC).", "r²SCAN relaxation of the perfect cell in VASP, with core levels (170 atoms): 1,010 s on 16 vCPUs (AMD EPYC).", "r²SCAN single point in VASP, and its Bader charges in critic2, 3 runs (170 atoms): 614 to 781 s each on 16 vCPUs (AMD EPYC).", "r²SCAN single points without a core hole and with each, in VASP, from a semilocal warm-up, 3 runs (170 atoms): 835 to 4,163 s each on 16 vCPUs (AMD EPYC).", "HSE06 single point without a core hole, in VASP, from a semilocal warm-up, 3 runs (170 atoms): 2,125 to 4,290 s each on 16 vCPUs (AMD EPYC, Intel Xeon).", "HSE06 single point with a core hole, in VASP, from a semilocal warm-up, 7 runs (170 atoms): 2,647 to 3,860 s each on 16 vCPUs (AMD EPYC, Intel Xeon).", "PBEsol single points without a core hole and with each, in VASP, from a semilocal warm-up, 3 runs (170 atoms): 592 to 1,303 s each on 16 vCPUs (AMD EPYC).", "PBEsol single point without a core hole, in VASP, from a semilocal warm-up (170 atoms): 371 s on 16 vCPUs (AMD EPYC)."]}